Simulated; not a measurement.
{"title": "On FeF₃(01-12) at its fivefold site, one Fe atom takes 2 CH₃ in exchange for the surface's halide", "sort": "ligand exchange", "process": "A model of a step in thermal atomic layer etching. Materials and reagents are varied systematically, so this pair needn't be a known or workable etch.", "surface": "FeF₃(01-12) at its fivefold site. The reacting atom is one of the top Fe atoms, chosen for its low coordination. It starts with 5 F as neighbours, of which no F is terminal.", "notation": "Each energy is that of its equation's right side less the left, so it's negative where energy is released. What isn't in square brackets is a gas.", "series": [{"series": "On fluorides and fluorinated surfaces, a metal atom takes 2 CH₃ in exchange for the surface's halide", "what_changes": "the surface", "here": "FeF₃(01-12) at its fivefold site"}, {"series": "On the fivefold site of the (01-12) face of a trifluoride of corner-sharing octahedra, a metal atom takes 2 CH₃ in exchange for the surface's halide", "what_changes": "the compound", "here": "FeF₃"}, {"series": "On FeF₃(01-12) at its fivefold site, one Fe atom takes 2 of an anionic ligand in exchange for the surface's halide", "what_changes": "the ligand", "here": "CH₃"}, {"series": "On FeF₃(01-12) at its fivefold site, one Fe atom takes one CH₃ after another", "what_changes": "their number", "here": 2}], "method": {"slab": "The slab was cut from the crystal, at r²SCAN+rVV10's lattice, as a stoichiometric and nonpolar one whose ending the learned potential PET-MAD chose. Both its sides were relaxed in r²SCAN+rVV10 before its lowest atoms were held. Its ions start in high spin, in an antiferromagnetic order. The searches for lower electronic states keep that order, and no Hubbard U is used. For this record DFT relaxed all but the 35 held atoms of the slab's 120 (Fe₃₀F₉₀), in a periodic cell of 11.30 by 11.76 Å at 87° (1.33 nm²) that is 30 Å high.", "dft": "Plane-wave PAW DFT in our DFT code, with a cutoff of 570 eV (around which the plane waves fade out), the Γ point alone, Gaussian smearing of 0.02 eV and a dipole correction. Each gas is one molecule in a box, at the same cutoff. Structures were converged on r²SCAN+rVV10's own forces, to 0.03 eV/Å unless a doubt says otherwise, by our optimiser, in which a learned potential only chooses the next point. Each energy is then a single point with a search for lower electronic states, magnetic ones included. The values in HSE06-D3(BJ), rev-vdW-DF2, RPBE and ωB97M-V are such single points on r²SCAN+rVV10's structures, and not those methods' own minima or saddles. RPBE has no dispersion term, so can put a state that dispersion binds, as it does a large adsorbed molecule, far too high.", "search": "Each changed surface was searched with the potential PET-MAD-S 1.6, learned from r²SCAN without spin, with D3(BJ) added, in 144 to 624 relaxations from random starts, short hot dynamics, ligands placed anew and hops of anions. That potential was shown Ga in place of Fe. The lowest forms were then annealed and ranked again by a second learned potential, for further starts. Only forms in which every ligand is whole and bonded to the reacting atom, and no other metal atom has moved by over 1.6 Å, were counted. Those counts include a deeper search, from new starts and with more moves of anions, for the surface with 2 CH₃ on its Fe atom and 2 F fewer and the surface without its Fe atom and 3 F. For the surface without its Fe atom and 3 F, with its other metal atoms free to change sites, DFT also relaxed a form that was found from another start. The vacancy was also searched without the limit on moves. Molecules' shapes and spins were searched with the learned potential OrbMol-v2. DFT relaxed the lowest one or few of each, and its own lowest is given. A lower form may exist.", "crystal": "The bulk crystal is FeF₃ in the space group R-3c, relaxed in r²SCAN+rVV10, with a 5×5×5 mesh of k-points. It starts as an antiferromagnet, and its largest moment in μB ends at 4.3 in HSE06-D3(BJ), 4.0 in RPBE, 4.0 in rev-vdW-DF2, 4.2 in r²SCAN+rVV10 and 4.3 in ωB97M-V."}, "known_errors": ["This sort missed our check against the temperatures at which chlorosilanes and TiCl₄ begin to etch fluoride powders, which tests only an order. Over 17 cases, the energy of an atom's whole removal from one flat face in r²SCAN+rVV10 put 28 of 38 like pairs (74%) in the measured order, where the mark was 75% and chance gives 50%. Those cases rest on seven slabs, and no other ligand or sort of surface was tested.", "A search with twice the effort and another seed led DFT to a form of one of the changed surfaces over 0.1 eV lower in 11 of 46 repeated cases (by up to 1.33 eV). Those repeats were made without any deeper search. On halides, slabs with 1.5 to 2.1 times the atoms changed 12 cases' energies by 0.076 eV on average (2.1% of their mean size), and by at most 0.22. VASP, on the same structures and where it found the same total moments, changed 26 cases' energies by 0.035 eV on average (1.3% of their mean size), and by at most 0.18. A finer k-mesh changed 24 cases' energies by 0.007 eV on average (0.2% of their mean size), and by at most 0.08.", "With two or more ligands on the atom, one search alone can miss a far lower form. ", "Molecules and crystals passed our check of the changes between like cases, against measured or tabulated enthalpies, which include the vibrations that these energies lack. r²SCAN+rVV10's mean errors, with their shares of the enthalpies' mean size, were 0.17 eV (5%) for 19 sublimations of halides, 0.10 eV (9%) for 13 gaseous dimers and adducts, 0.31 eV (33%) for 9 gas reactions that each exchange two to four F for Cl (half of it from InF₃ alone) and 0.33 eV (35%) for 4 reactions that form gaseous acetylacetonates. In the first two groups its values mostly lie above the enthalpies. On r²SCAN+rVV10's structures the four shares were 4, 8, 50 and 52% in HSE06-D3(BJ); 11, 10, 39 and 46% in rev-vdW-DF2; 43, 42, 41 and 53% in RPBE; 4, 5, 35 and 24% in ωB97M-V.", "Energies are electronic ones, extrapolated to no smearing, with no zero-point, thermal or entropy terms and no spin–orbit coupling. They hold for this slab and coverage, and the slab's size wasn't varied for this case.", "These are differences between minima. No barrier was calculated, nor any decomposition of the ligands, and each gas is the one written molecule, though some would condense or form larger ones."], "doubts": ["Some of these results are doubtful; see the notes after them."], "values": [{"quantity": "energy to take up the last ligand from its acid", "definition": "[the surface with 1 CH₃ on its Fe atom and 1 F fewer] + CH₄ → [the surface with 2 CH₃ on its Fe atom and 2 F fewer] + HF", "eV": {"r²SCAN+rVV10": 2.07, "HSE06-D3(BJ)": 2.19, "rev-vdW-DF2": 1.74, "RPBE": 2.13}, "agreement": "The 3 methods with dispersion agree on the sign, and span 0.45 eV, or 22% of r²SCAN+rVV10's value. RPBE, without dispersion, has the same sign as r²SCAN+rVV10."}, {"quantity": "energy for the atom to leave with its ligands", "definition": "[the surface with 2 CH₃ on its Fe atom and 2 F fewer] → [the surface without its Fe atom and 3 F] + FeF(CH₃)₂", "eV": {"r²SCAN+rVV10": 3.9, "HSE06-D3(BJ)": 3.1, "rev-vdW-DF2": 3.28, "RPBE": 1.3}, "agreement": "The 3 methods with dispersion agree on the sign, and span 0.80 eV, or 21% of r²SCAN+rVV10's value. RPBE, without dispersion, has the same sign as r²SCAN+rVV10."}, {"quantity": "energy for the atom to leave as its plain halide", "definition": "[the starting surface] → [the surface without its Fe atom and 3 F] + FeF₃", "eV": {"r²SCAN+rVV10": 4.95, "HSE06-D3(BJ)": 4.42, "rev-vdW-DF2": 3.95, "RPBE": 2.6, "ωB97M-V": 4.93}, "agreement": "The 4 methods with dispersion agree on the sign, and span 1.00 eV, or 20% of r²SCAN+rVV10's value. RPBE, without dispersion, has the same sign as r²SCAN+rVV10."}, {"quantity": "energy of the whole removal from this site", "definition": "[the starting surface] + 2 CH₄ → [the surface without its Fe atom and 3 F] + FeF(CH₃)₂ + 2 HF", "eV": {"r²SCAN+rVV10": 7.45, "HSE06-D3(BJ)": 6.85, "rev-vdW-DF2": 6.06, "RPBE": 4.8, "ωB97M-V": 7.38}, "agreement": "The 4 methods with dispersion agree on the sign, and span 1.39 eV, or 19% of r²SCAN+rVV10's value. RPBE, without dispersion, has the same sign as r²SCAN+rVV10."}, {"quantity": "energy of the vacancy's healing", "definition": "[the surface without its Fe atom and 3 F] → [the surface without its Fe atom and 3 F, with its other metal atoms free to change sites]", "eV": {"r²SCAN+rVV10": -0.5, "HSE06-D3(BJ)": -0.43, "rev-vdW-DF2": -0.14, "RPBE": -0.06, "ωB97M-V": -0.69}, "agreement": "The 4 methods with dispersion agree on the sign, and span 0.55 eV, or 110% of r²SCAN+rVV10's value. RPBE, without dispersion, has the same sign as r²SCAN+rVV10."}, {"quantity": "energy of the whole removal from the bulk crystal", "definition": "[one Fe atom's share of the bulk crystal] + 2 CH₄ → FeF(CH₃)₂ + 2 HF", "eV": {"r²SCAN+rVV10": 5.51, "HSE06-D3(BJ)": 5.07, "rev-vdW-DF2": 4.41, "RPBE": 3.51, "ωB97M-V": 5.44}, "agreement": "The 4 methods with dispersion agree on the sign, and span 1.10 eV, or 20% of r²SCAN+rVV10's value. RPBE, without dispersion, has the same sign as r²SCAN+rVV10."}, {"quantity": "energy to take up the last ligand from another reagent", "definition": "[the surface with 1 CH₃ on its Fe atom and 1 F fewer] + Al(CH₃)₃ → [the surface with 2 CH₃ on its Fe atom and 2 F fewer] + AlF(CH₃)₂", "eV": {"r²SCAN+rVV10": -0.1, "HSE06-D3(BJ)": 0.16, "rev-vdW-DF2": -0.36, "RPBE": 0.07}, "agreement": "The 3 methods with dispersion disagree on the sign, and span 0.52 eV. RPBE, without dispersion, has the opposite sign to r²SCAN+rVV10."}, {"quantity": "energy of the whole removal from this site by that reagent", "definition": "[the starting surface] + 2 Al(CH₃)₃ → [the surface without its Fe atom and 3 F] + FeF(CH₃)₂ + 2 AlF(CH₃)₂", "eV": {"r²SCAN+rVV10": 3.11, "HSE06-D3(BJ)": 2.77, "rev-vdW-DF2": 1.85, "RPBE": 0.68, "ωB97M-V": 3.15}, "agreement": "The 4 methods with dispersion agree on the sign, and span 1.30 eV, or 42% of r²SCAN+rVV10's value. RPBE, without dispersion, has the same sign as r²SCAN+rVV10."}], "notes": ["In the search for the surface with 2 CH₃ on its Fe atom and 2 F fewer, the learned potential met a form 1.01 eV below its own lowest, in which a ligand was no longer bonded to the reacting atom, and which DFT didn't calculate. That form was passed over, so the state may be metastable.", "The energies of leaving and removal are to the vacancy at the atom's own site. Adding the energy of healing gives them once its neighbours have moved.", "HSE06-D3(BJ)'s values are less sure, since the program warned of the starting surface, the surface with 1 CH₃ on its Fe atom and 1 F fewer, the surface with 2 CH₃ on its Fe atom and 2 F fewer, the surface without its Fe atom and 3 F and the surface without its Fe atom and 3 F, with its other metal atoms free to change sites (dispersion reference change).", "D3's coefficients for Fe switch near these structures, by a step of about 0.10 eV for each such atom, so HSE06-D3(BJ)'s values, and any that build on them, are less sure."], "states": {"about": "All of these are r²SCAN+rVV10's, unless a key names another method. An atom's number is its place in the cell, and a bonded neighbour is any atom within about 1.3 times the sum of the covalent radii. Atoms' moments are Hirshfeld's. A slab's gap and edges are those of the whole thin slab at its k-points, surface states and underside included, so they aren't the material's own. Where a molecule has no bound empty level, its LUMO is a state of its box. The dipole is the whole cell's, and is positive where its positive end is on top. Numbers differ from state to state. Positions are those of the reacting atom, its ligands and their bonded neighbours, or of the atoms around a vacancy, with the vacuum along +z.", "each": [{"state": "the starting surface", "formula": "Fe₃₀F₉₀", "bonded_neighbours_Å": {"Fe23": "F95 1.85, F96 1.88, F100 1.89, F94 1.89, F97 1.89"}, "bonds_that_tie_it_to_the_surface_Å": {"Fe23": [1.85, 1.88, 1.89, 1.89, 1.89]}, "bader_charges_e": {"Fe23": 2.07}, "moments_muB": {"cell": 0.0, "Fe23": -4.18, "sizes on the other Fe": "4.14 to 4.19"}, "gap_eV": {"r²SCAN+rVV10": 2.09, "HSE06-D3(BJ)": 4.4}, "band_edges_from_the_vacuum_eV": {"r²SCAN+rVV10": {"highest_filled": -9.23, "lowest_empty": -7.14}, "HSE06-D3(BJ)": {"highest_filled": -10.86, "lowest_empty": -6.45}}, "dipole_e_Å": 0.0, "positions_Å": "Fe23 5.42 10.26 14.96; F94 7.09 11.12 14.83; F95 4.79 10.45 13.23; F96 3.95 9.32 15.68; F97 6.34 8.61 14.84; F100 4.75 11.85 15.72"}, {"state": "the surface with 1 CH₃ on its Fe atom and 1 F fewer", "formula": "Fe₃₀CH₃F₈₉", "other_starts_relaxed_by_dft_lie_higher_by_eV": [0.0, 0.0], "bonded_neighbours_Å": {"Fe23": "F96 1.88, F94 1.89, F97 1.90, F113 1.94, F95 1.94, C120 2.15"}, "bonds_that_tie_it_to_the_surface_Å": {"Fe23": [1.88, 1.89, 1.9, 1.94, 1.94]}, "ligands'_bonds_to_metal_atoms_Å": ["CH₃: C120–Fe23 2.15"], "rise_from_its_starting_place_Å": 0.2, "bader_charges_e": {"Fe23": 1.95, "C120": -0.19, "sum over the ligands": 0.2}, "moments_muB": {"cell": 0.76, "Fe23": -3.87, "C120": 0.42, "sizes on the other Fe": "3.87 to 4.20"}, "gap_eV": {"r²SCAN+rVV10": 0.01, "HSE06-D3(BJ)": 0.81}, "dipole_e_Å": 0.69}, {"state": "the surface with 2 CH₃ on its Fe atom and 2 F fewer", "formula": "Fe₃₀C₂H₆F₈₈", "other_starts_relaxed_by_dft_lie_higher_by_eV": [0.01, 0.05, 0.4, 0.51, 0.58], "bonded_neighbours_Å": {"Fe23": "F94 1.92, F97 1.95, F95 2.01, F113 2.02, C123 2.00, C119 2.04"}, "bonds_that_tie_it_to_the_surface_Å": {"Fe23": [1.92, 1.95, 2.01, 2.02]}, "ligands'_bonds_to_metal_atoms_Å": ["CH₃: C119–Fe23 2.04", "CH₃: C123–Fe23 2.00, C123–Fe29 2.41"], "rise_from_its_starting_place_Å": 0.33, "bader_charges_e": {"Fe23": 1.75, "C119": -0.23, "C123": -0.38, "sum over the ligands": -0.1}, "moments_muB": {"cell": 1.05, "Fe23": -3.66, "C119": 0.16, "sizes on the other Fe": "3.93 to 4.20"}, "gap_eV": {"r²SCAN+rVV10": 0.0, "HSE06-D3(BJ)": 0.39}, "band_edges_from_the_vacuum_eV": {"HSE06-D3(BJ)": {"highest_filled": -6.26, "lowest_empty": -5.87}}, "dipole_e_Å": 0.7, "positions_Å": "Fe23 5.66 10.26 15.29; Fe29 1.74 9.12 15.36; F94 7.22 11.27 14.80; F95 4.95 10.41 13.41; F97 6.45 8.55 14.79; F113 4.79 12.02 15.77; C119 6.15 10.14 17.26; H120 5.32 10.33 17.93; H121 6.57 9.15 17.37; H122 6.88 10.95 17.25; C123 4.05 9.32 16.02; H124 3.84 9.01 14.98; H125 4.22 8.48 16.68; H126 3.48 10.13 16.44"}, {"state": "CH₄", "formula": "CH₄", "bonded_neighbours_Å": {"H1": "C2 1.09"}, "bader_charges_e": {"H1": -0.01, "C2": 0.02}}, {"state": "HF", "formula": "HF", "bonded_neighbours_Å": {"H1": "F2 0.92"}, "bader_charges_e": {"H1": 0.72, "F2": -0.72}}, {"state": "the surface without its Fe atom and 3 F", "formula": "Fe₂₉F₈₇", "other_starts_relaxed_by_dft_lie_higher_by_eV": [0.0, 0.13, 0.16, 0.16], "bonded_neighbours_Å": {"F93": "Fe22 1.80", "F97": "Fe26 1.75", "F92": "Fe13 1.75", "Fe26": "F97 1.75, F104 1.88, F95 1.89, F103 1.94, F96 1.98", "Fe28": "F94 1.75, F68 1.89, F101 1.91, F85 1.93, F106 1.97", "Fe27": "F110 1.76, F100 1.96, F75 1.97, F60 2.00, F111 2.03, F71 2.11", "F94": "Fe28 1.75", "Fe13": "F92 1.75, F109 1.89, F67 1.93, F69 1.94, F77 1.96"}, "moments_muB": {"cell": 5.0, "sizes on the other Fe": "4.14 to 4.19"}, "gap_eV": {"r²SCAN+rVV10": 1.49, "HSE06-D3(BJ)": 3.69}, "dipole_e_Å": 0.44, "positions_Å": "Fe13 -2.15 11.47 15.41; Fe26 4.67 13.78 15.15; Fe27 6.14 6.64 15.28; Fe28 1.92 9.15 15.30; F92 -3.23 11.82 16.74; F93 4.73 10.49 13.12; F94 2.22 9.64 16.95; F97 4.28 12.87 16.60"}, {"state": "FeF(CH₃)₂", "formula": "FeC₂H₆F", "other_starts_relaxed_by_dft_lie_higher_by_eV": [0.0, 0.0], "bonded_neighbours_Å": {"Fe1": "F2 1.76, C3 1.93, C7 1.93"}, "bader_charges_e": {"Fe1": 1.18, "F2": -0.71, "C3": -0.3, "C7": -0.3}, "moments_muB": {"molecule": 3.0, "Fe1": 2.94, "F2": 0.13}, "homo_lumo_gap_eV": {"r²SCAN+rVV10": 1.87, "HSE06-D3(BJ)": 3.47}, "positions_Å": "Fe1 8.80 7.60 7.95; F2 9.59 6.03 7.92; C3 6.97 8.13 8.24; H4 6.87 8.30 9.31; H5 6.63 8.99 7.68; H6 6.43 7.22 7.93; C7 9.47 9.39 7.70; H8 9.36 9.61 6.64; H9 8.99 10.16 8.30; H10 10.52 9.27 7.98"}, {"state": "FeF₃", "formula": "FeF₃", "other_starts_relaxed_by_dft_lie_higher_by_eV": [0.0], "bonded_neighbours_Å": {"Fe1": "F3 1.75, F4 1.75, F2 1.75"}, "bader_charges_e": {"Fe1": 1.92, "F4": -0.64}, "moments_muB": {"molecule": 5.0, "Fe1": 4.18, "F2": 0.27, "F3": 0.27, "F4": 0.27}}, {"state": "the surface without its Fe atom and 3 F, with its other metal atoms free to change sites", "formula": "Fe₂₉F₈₇", "other_starts_relaxed_by_dft_lie_higher_by_eV": [0.14, 0.26, 0.28, 0.29, 0.33, 0.39], "bonded_neighbours_Å": {"F93": "Fe28 1.97, Fe22 1.99", "Fe28": "F111 1.76, F85 1.95, F93 1.97, F94 2.02, F101 2.07, F108 2.11", "F94": "Fe27 1.92, Fe28 2.02", "F97": "Fe26 1.85, Fe29 2.14", "Fe26": "F104 1.85, F97 1.85, F96 1.92, F103 1.92, F95 1.93", "Fe27": "F110 1.91, F100 1.92, F94 1.92, F109 1.92, F75 1.97, F71 2.01", "Fe13": "F92 1.76, F66 1.95, F69 1.98, F67 2.00, F77 2.06, F68 2.13", "F92": "Fe13 1.76"}, "moments_muB": {"cell": 5.0, "sizes on the other Fe": "4.14 to 4.22"}, "gap_eV": {"r²SCAN+rVV10": 1.76, "HSE06-D3(BJ)": 3.96}, "dipole_e_Å": 0.37}, {"state": "Al(CH₃)₃", "formula": "AlC₃H₉", "bonded_neighbours_Å": {"Al1": "C2 1.95, C10 1.95, C6 1.95"}, "bader_charges_e": {"Al1": 2.35, "C10": -0.75}}, {"state": "AlF(CH₃)₂", "formula": "AlC₂H₆F", "bonded_neighbours_Å": {"Al1": "F2 1.66, C3 1.94, C7 1.94"}, "bader_charges_e": {"Al1": 2.41, "F2": -0.89, "C7": -0.77}}]}, "notes_on_the_results": {"doubts": ["In the surface with 1 CH₃ on its Fe atom and 1 F fewer the gap has closed, or nearly, so electrons have probably moved in a way that this functional and cell describe poorly.", "In the surface with 2 CH₃ on its Fe atom and 2 F fewer the gap has closed, or nearly, so electrons have probably moved in a way that this functional and cell describe poorly."]}, "run_times": ["r²SCAN+rVV10 relaxation in our DFT code, with the learned potential PET-MAD choosing the steps, 22 runs (116 to 126 atoms): 211 to 3,161 s each on 16 vCPUs (AMD EPYC, Intel Xeon).", "r²SCAN+rVV10 single point in our DFT code, with a search for lower electronic states, 22 runs (116 to 126 atoms): 109 to 637 s each on 16 vCPUs (AMD EPYC, AMD EPYC 9755, Intel Xeon, Intel Xeon 6975P-C).", "search for low forms with the learned potential PET-MAD and D3(BJ), 7 runs (116 to 126 atoms): 1,128 to 3,739 s each on 16 vCPUs (AMD EPYC, Intel Xeon).", "search for low forms with the learned potential PET-MAD and D3(BJ) (120 atoms): 2,115 s on 32 vCPUs (AMD EPYC).", "rev-vdW-DF2 single point in our DFT code, with a search for lower electronic states, 5 runs (116 to 126 atoms): 68 to 364 s each on 16 vCPUs (AMD EPYC, AMD EPYC 9755, Intel Xeon).", "RPBE single point in our DFT code, with a search for lower electronic states, 5 runs (116 to 126 atoms): 71 to 264 s each on 16 vCPUs (AMD EPYC, AMD EPYC 9755, Intel Xeon).", "HSE06-D3(BJ) single point in our DFT code, with a search for lower electronic states, 2 runs (116 to 120 atoms): 20 to 29 s each on one H200.", "ωB97M-V single point in our DFT code, with a search for lower electronic states, 2 runs (116 to 120 atoms): 37 to 46 s each on one H200.", "anneals by molecular dynamics, and relaxations with a learned potential, and not DFT, 4 runs (116 to 126 atoms): 99 to 143 s each on one shared H100.", "HSE06-D3(BJ) single point in our DFT code, with a search for lower electronic states, 3 runs (116 to 126 atoms): 18 to 53 s each on one H100.", "search for a molecule's low forms with the learned potential OrbMol-v2, 6 runs (2 to 13 atoms): 12 to 63 s each on 8 vCPUs (AMD EPYC).", "r²SCAN+rVV10 relaxation of a molecule in our DFT code, with the learned potential OrbMol-v2 choosing the steps, 10 runs (2 to 13 atoms): 12 to 1,034 s each on 16 vCPUs (AMD EPYC, Intel Xeon).", "r²SCAN+rVV10 single point of a molecule in our DFT code, with a search for lower electronic states, 9 runs (2 to 13 atoms): 32 to 324 s each on 8 vCPUs (AMD EPYC, AMD EPYC 9755, Intel Xeon).", "rev-vdW-DF2 single point of a molecule in our DFT code, with a search for lower electronic states, 6 runs (2 to 13 atoms): 18 to 177 s each on 8 vCPUs (AMD EPYC, Intel Xeon).", "RPBE single point of a molecule in our DFT code, with a search for lower electronic states, 6 runs (2 to 13 atoms): 9 to 91 s each on 8 vCPUs (AMD EPYC, Intel Xeon).", "HSE06-D3(BJ) single point of a molecule in our DFT code, with a search for lower electronic states, 4 runs (2 to 13 atoms): 19 to 41 s each on 8 vCPUs (AMD EPYC).", "ωB97M-V single point of a molecule in our DFT code, with a search for lower electronic states, 2 runs (2 to 5 atoms): 66 to 72 s each on 8 vCPUs (AMD EPYC).", "HSE06-D3(BJ) single point of a molecule in our DFT code, with a search for lower electronic states (10 atoms): 169 s on 16 vCPUs (AMD EPYC 9755).", "ωB97M-V single point of a molecule in our DFT code, with a search for lower electronic states (10 atoms): 463 s on 16 vCPUs (Intel Xeon).", "HSE06-D3(BJ) single point of a molecule in our DFT code, with a search for lower electronic states (4 atoms): 14 s on one H200.", "ωB97M-V single point of a molecule in our DFT code, with a search for lower electronic states, 3 runs (4 to 13 atoms): 18 to 19 s each on one H200.", "ωB97M-V single point in our DFT code, with a search for lower electronic states (116 atoms): 36 s on one H100.", "a run of our DFT code that needed more memory, 2 runs (10 to 13 atoms): 31 to 49 s each on 8 vCPUs (AMD EPYC).", "r²SCAN+rVV10 single point of the bulk crystal in our DFT code, with a search for lower electronic states (8 atoms): 15 s on 16 vCPUs (AMD EPYC).", "rev-vdW-DF2 single point of the bulk crystal in our DFT code, with a search for lower electronic states (8 atoms): 7 s on 16 vCPUs (AMD EPYC).", "RPBE single point of the bulk crystal in our DFT code, with a search for lower electronic states (8 atoms): 6 s on 16 vCPUs (AMD EPYC).", "HSE06-D3(BJ) single point of the bulk crystal in our DFT code, with a search for lower electronic states (8 atoms): 17 s on one H200.", "ωB97M-V single point of the bulk crystal in our DFT code, with a search for lower electronic states (8 atoms): 22 s on one H200."]}